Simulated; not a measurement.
{"formula": "Ce2U3O10", "space_group": "P-1", "property": "Bader charges", "method": {"name": "r²SCAN+U (U = 1 eV on Ce and 1 eV on uranium), with Bader's analysis of the density", "program": "our DFT code", "known_error": "In our tests on over 100 crystals, our DFT code's and VASP's mean charges of an element differed by 0.01 e in the median, and by about 0.3 e at most, in perchlorates, where our DFT code's match a calculation with all the electrons."}, "notes": ["Sites are numbered by element in the order of the structure's list, and are given only where an element's atoms differ by 0.05 e or more.", "A Bader charge is not an oxidation state: in a salt it's usually smaller, and in an alloy it also counts how the atoms share the space.", "Our own script averages the atoms' charges, and gives any maximum of the density on a bond between two like atoms of a non-metal or metalloid to those atoms.", "Electrons between the atoms, as in an electride, count as an atom's unless the density has a maximum there.", "The values leave out spin–orbit coupling.", "The remaining notes are on the crystal's structure and ground state.", "The ground state's moments on uranium are the spins alone, without the orbital moments that spin–orbit coupling brings. The real moments on uranium, and their order, may be quite different, or they may vanish.", "An order of f orbitals can distort a crystal far more here than it really does.", "r²SCAN+U can choose the wrong magnetic order, or give one to a crystal that really has none."], "caution": "The crystal's structure or ground state is in some doubt; see the notes after the results.", "structure": {"cell": {"a": 5.471, "b": 6.682, "c": 6.7, "alpha": 80, "beta": 66.28, "gamma": 65.87}, "sites": [["Ce", "2i", 0.1964, 0.4012, 0.2012], ["U", "1a", 0, 0, 0], ["U", "2i", 0.4018, 0.8004, 0.3977], ["O", "2i", 0.0259, 0.0925, 0.2926], ["O", "2i", 0.168, 0.2921, 0.8926], ["O", "2i", 0.2569, 0.5105, 0.4904], ["O", "2i", 0.329, 0.7158, 0.0856], ["O", "2i", 0.4668, 0.9085, 0.6957]], "relaxed_in": "r²SCAN+U (U = 1 eV on Ce and 1 eV on uranium)", "starting_structure": "a calculated one from the Alexandria database"}, "values": {"mean_charges_e": {"Ce": 2.32, "U": 2.72, "O": -1.28}, "charges_of_unlike_sites_e": {"U1": 2.84, "U2": 2.66}, "mean_basin_volumes_Å3": {"Ce": 15.7, "U": 15.7, "O": 12.6}}, "ground_state": {"method": "r²SCAN+U", "program": "our DFT code", "energy_above_hull_meV_per_atom": 6, "magnetic_order": "ferromagnetic"}, "notes_on_the_results": {"notes": ["The remaining notes are on the crystal's structure and ground state.", "The crystal's relaxation began in space group C2/m with 15 atoms in the primitive cell, and didn't keep that symmetry.", "The ground state's Fermi level lies about 0.1 eV below a gap of about 0.4 eV, with 1 hole between them for every 15 atoms.", "The crystal comes out as a metal with its U, which suits insulators: a U favours moments, and an order of charges or orbitals that would open a gap can be missed."]}, "run_times": {"this_property": ["Our DFT code, r²SCAN+U single point with Bader charges (30 atoms, 240 k-points, spin-polarised): 24 min on 16 vCPUs (Intel Xeon)."]}}